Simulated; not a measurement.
{"formula": "LiURuO6", "space_group": "P-31c", "property": "effective masses", "method": {"name": "r²SCAN without spin–orbit coupling or phonons, as the bare bands' conductivity masses, averaged over each edge's carriers at 300 K", "program": "The DFT code and BoltzTraP2 26.3.1"}, "notes": ["A carrier's mass is the harmonic mean over directions.", "The distance to the next band is the least at one k-point, among the states within 0.1 eV of the edge.", "The moments are held in their order, which a real crystal may have lost at 300 K. Another order, even of nearly the same energy, can halve or double a heavy mass.", "In reality an actinide's 5f bands are much changed by spin–orbit coupling and by correlation, which are left out, so the figures for any edge that is made of them are only a rough guide.", "The remaining notes are on the crystal's structure and ground state.", "The magnetic orders were compared without spin–orbit coupling, which is strong on Ru, and can change which is lowest.", "r²SCAN can choose the wrong magnetic order, or give one to a crystal that really has none."], "caution": "Some of these results are doubtful; see the notes after them.", "structure": {"cell": {"a": 5.038, "c": 9.309}, "sites": [["Li", "2c", "1/3", "2/3", 0.25], ["U", "2b", 0, 0, 0], ["Ru", "2d", "2/3", "1/3", 0.25], ["O", "12i", 0.0228, 0.3477, 0.6307]], "relaxed_in": "r²SCAN", "starting_structure": "a calculated one from the Alexandria database"}, "values": {"electron_mass_mₑ": 5.7, "electron_masses_by_direction_mₑ": {"in the ab plane": 4.1, "along c": 26}, "electron_density_of_states_mass_mₑ": 7.5, "effective_density_of_conduction_states_at_300_K_per_cm3": 5.2e+20, "conduction_bottom_at": "Γ", "distance_to_the_next_conduction_band_of_its_spin_eV": 0.0, "hole_mass_mₑ": 4.2, "hole_masses_by_direction_mₑ": {"in the ab plane": 6.4, "along c": 2.5}, "hole_density_of_states_mass_mₑ": 12, "effective_density_of_valence_states_at_300_K_per_cm3": 1e+21, "valence_top_at": "L", "distance_to_the_next_valence_band_of_its_spin_eV": 0.03}, "ground_state": {"method": "r²SCAN", "program": "dft", "energy_above_hull_meV_per_atom": 29, "magnetic_order": "antiferromagnetic"}, "notes_on_the_results": {"notes": ["Two bands of one spin meet at the conduction bottom, to within 5 meV.", "The gap of these bands, 1.03 eV, is well under HSE06's, 2.22, so their edges may be other states than the real ones, or have other shapes.", "The remaining notes are on the crystal's structure and ground state.", "Without a U, the gap in r²SCAN of a compound with moments on an open d shell can be several times too narrow."], "on_the_method": {"known_error": "We have no test on magnets or on bands as narrow as its electrons' and holes', whose masses depend strongly on the functional, and whose real carriers often hop as small polarons."}}, "run_times": {"this_property": ["r²SCAN single point with band energies, 5 runs (18 atoms, 256 k-points, spin-polarised): from 14 s (bands at 2 k-points) to 2.7 min (bands at 320 k-points) on 16 vCPUs (Intel Xeon), summing to 6.1 min.", "BoltzTraP2, band interpolation and Boltzmann transport (18 atoms, 12 bands, 220 irreducible k-points): 9 s on 4 vCPUs (AMD EPYC).", "Together these used 98 vCPU-minutes."]}}